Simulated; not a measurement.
{"property": "capture of carriers at a defect's level", "host": "wurtzite GaN", "formula": "GaN", "space_group": "P6_3mc", "defect": "Li on a site of Ga next to Sn on a site of Ga", "symbol": "Li_Ga–Sn_Ga", "level": "(+1/0)", "series": ["Capture at the levels of Li_Ga–Sn_Ga in wurtzite GaN", "Capture at the (+1/0) level of Li_Ga in wurtzite GaN, alone and with a neighbouring defect", "Capture at the (+1/0) level of Sn_Ga in wurtzite GaN, alone and with a neighbouring defect"], "method": "Every value is calculated by DFT, and not measured, in our plane-wave PAW DFT code. Each is under its method's name: the screened hybrid HSE06; DD-r²SCAN, which is r²SCAN with a share of 1/ε∞ = 0.184 of unscreened exact exchange; the middle-range hybrid HISS; or plain r²SCAN, whose gap is too narrow. The cell has 156 sites, on r²SCAN's lattice, with one mean-value k-point and smooth cutoffs centred on 480 eV (HSE06 and HISS) and 510 eV (DD-r²SCAN and r²SCAN). Each charge's start came from a search of many sites, shapes and spins in r²SCAN and HSE06, on an earlier build. HSE06 relaxed those starts. To find two states that a downhill path joins, one charge's structure is then given the other charge and relaxed. Each method relaxed both states at those spins, and followed each along the line through the minima, with closed shells kept unpolarised. Lower electronic states were searched for at both minima's structures, and not at the other points. The points take a looser SCF tolerance than the default, which moved a test's energy by under 0.2 meV. Where the carrier leaves its orbital on the defect, the difference of the two curves is extended as a straight line. Levels have Kumagai and Oba's correction (Phys. Rev. B 89, 195205), and count from that method's own band edges. The ions beyond the cell are added, as a second vibration that a point charge displaces, to the relaxation energies, Huang–Rhys factors, light, barriers and cross-sections. Cross-sections follow Alkauskas, Yan and Van de Walle (Phys. Rev. B 90, 075202), on each method's anharmonic curves. All take HSE06's electron–phonon coupling with the bands within 26 meV of the edge, uncorrected for the cell's charge, and a point charge's Sommerfeld factor at HSE06's harmonic mean mass. That analysis is by our own code. There is no spin–orbit coupling, dispersion term, vibrational entropy or narrowing of the gap by vibrations.", "lab_check": {"result": "This kind missed most of the marks that were set before it was compared with measurements. Only its levels passed. The figures are HSE06's, mostly for Si, Ge and GaN, and no gate oxide or silicon nitride was checked.", "levels": "Passed in HSE06 and DD-r²SCAN, and missed in the other two. 55 of 57 were found, and missed by 0.13 eV on average (10% of the gap), and by up to 0.67. DD-r²SCAN's missed by 0.13, HISS's by 0.18 and r²SCAN's by 0.28. Differences within a host missed by 0.14 eV, which is 90% of their mean size, though those over 0.2 eV had the right sign in 93% of pairs. The only three in oxides (Ga₂O₃ and ZnO) were all about 0.4 eV too shallow (34 to 71% of their depth). HSE06's gaps of GaN and AlN are 8% too narrow, and the other hybrids' 5 to 16% too wide. Oxides' gaps may be further off.", "relaxation_energies": "Missed. 20 were too large by 0.17 eV on average (53% of the measured mean), as an offset and not a factor, and the other hybrids' were larger still. In GaN about 0.07 eV of that comes from how the measured ones are defined. Changes within a host were good to 28%, and those over 0.1 eV had the right sign in 96% of pairs. Ten phonon energies were 37% too low, largely as they leave out the ions beyond the cell.", "light": "Missed. All 16 energies were too low, by 0.45 eV on average (17%; DD-r²SCAN's missed by 12% and HISS's by 11%) and by up to 1.3 in ZnO, though changes over 0.2 eV within a host all had the right sign. Ten widths in GaN were within 11% on average, but their order was unreliable.", "cross_sections": "Missed badly. 30 of 44 got a value. The 16 that release under three times their relaxation energy were off by a median factor of 10, and by up to 10⁵. The other 14 were off by a median factor of about 6,000, and by up to 10¹⁰ or more, nearly all too low, as were all 7 at attractive centres.", "barriers": "Missed. The cross-sections' own had a value for only 11, which missed by 0.02 eV on average, or as much as their size. Of the 16 classical barriers on the curves, 8 were under 0.1 eV, and the rest were 0.12 to 2.3 eV. So a high barrier or a small cross-section here doesn't show that the real capture is slow."}, "known_error": "A random sample, of 69 levels of 25 defects, was repeated in HSE06 in a cell about twice as large, at one k-point. In gaps over 2 eV the levels moved by 0.3% of the gap on average, the relaxation energies by 1.5% of their mean and the barriers by 5% of theirs. In narrower gaps those were 1.3%, 7% and 27%, the last mostly in a few cases. Cross-sections typically moved under twofold, but at worst by over 10⁵ (in Ge). By the later, fuller set of those repeats, about one in nine distances between the minima, and one in seven Huang–Rhys factors, moved by 10% or more. Searching 26 crossings in all coordinates changed their barriers by about 20% of their mean, and lowered 5 by over 0.1 eV. In a small cell, VASP's HSE06 repeated 172 sums of the two relaxation energies to 0.3% of their mean in the wider gaps, and to 0.5% in the narrower. In one more it ended in another electronic state, and was 55% higher. A barrier that rests on an extended curve is rough. Searching 61 defects again, with three times the random moves, found a lower state at 7 of their 183 stable charges (4%).", "definitions": "Q is the mass-weighted distance along the straight line from the higher charge's minimum (x = 0) to the lower's (x = 1). A charge's relaxation energy is its energy at the other's structure above its own minimum. Its phonon energy is from the cell's curvature along Q about that minimum, and its Huang–Rhys factor counts the phonons in its relaxation. A barrier on the curves is the least classical energy at which the two states meet, with the carrier at its band's edge. Tunnelling or a crossing off the line can make a real activation energy far lower, and a repulsive centre's field adds to it. Marcus's is (released − λ)²/4λ, for the mean relaxation energy λ, where the two are within twofold. A capture is inverted if it releases more than the final charge's relaxation energy. Light's energies are vertical ones, between the level and that band's edge. They're given where they lie in the gap and both charges keep the carrier on the defect, and don't show that it glows. A width is at half height, for a Gaussian. It takes one vibration along the line for all those in the cell, and so is narrower than they would give wherever soft and stiff ones both take part. A cross-section is for direct capture by many phonons alone, into one final structure, and is the coefficient over √(3kT/m), with the density-of-states mass. It leaves out capture through excited or hydrogen-like states, other vibrations, Auger capture and light, so a real one can be far larger. The carrier is taken to be in its band, though many oxides trap holes by themselves. A host's atom between the sites, with an empty site beside it, has sometimes just swung aside by about 1 Å, with its bonds whole. A small v is a vacancy.", "notes_with_values_in_HSE06_unless_they_name_another_method": ["Some of these results are doubtful; see the notes after them."], "band_gap_eV": {"HSE06": 3.21, "DD-r²SCAN": 3.69, "HISS": 4.06, "r²SCAN": 2.36}, "level_above_valence_band_eV": {"HSE06": 0.27, "DD-r²SCAN": 0.56, "HISS": 0.68, "r²SCAN": -0.12}, "distance_between_the_minima_u½Å": {"HSE06": 1.79, "DD-r²SCAN": 1.83, "HISS": 1.91, "r²SCAN": 1.35}, "longest_move_of_an_atom_Å": {"HSE06": 0.15, "DD-r²SCAN": 0.16, "HISS": 0.18, "r²SCAN": 0.12}, "part_of_each_relaxation_energy_from_ions_beyond_the_cell_eV": 0.14, "states": [{"charge": 1, "net_spin_μB": 0, "structure_in_HSE06": "One Sn lies on a 4-fold site of Ga, with 4 N at 2.01 to 2.07 Å. One Li lies on a 4-fold site of Ga, with 4 N at 1.93 to 2.22 Å. Those two atoms are 3.06 Å apart.", "relaxation_is_a_rough_one_from_an_extended_curve_in": "HSE06 and DD-r²SCAN", "relaxation_energy_eV": {"HSE06": 0.58, "DD-r²SCAN": 0.65, "HISS": 0.78}, "phonon_energy_meV": {"HSE06": 35, "DD-r²SCAN": 36, "HISS": 38}, "Huang_Rhys_factor": {"HSE06": 14.0, "DD-r²SCAN": 16.0, "HISS": 19.0}}, {"charge": 0, "net_spin_μB": 1, "structure_in_HSE06": "One Sn lies on a 4-fold site of Ga, with 4 N at 1.99 to 2.08 Å. One Li lies on a 4-fold site of Ga, with 4 N at 1.94 to 2.34 Å. Those two atoms are 3.08 Å apart.", "relaxation_energy_eV": {"DD-r²SCAN": 0.75, "HISS": 0.88, "r²SCAN": 0.29}, "phonon_energy_meV": {"HSE06": 42, "DD-r²SCAN": 42, "HISS": 44}, "Huang_Rhys_factor": {"HSE06": 14.0, "DD-r²SCAN": 16.0, "HISS": 18.0}}], "electron_capture": {"reaction": "Li_Ga–Sn_Ga(+1) + e⁻ → Li_Ga–Sn_Ga(0)", "centre": "attractive", "energy_released_eV": {"HSE06": 2.94, "DD-r²SCAN": 3.13, "HISS": 3.38, "r²SCAN": 2.49}, "barrier_rests_on_an_extended_curve_in": "HSE06, DD-r²SCAN and HISS", "barrier_on_the_curves_eV": {"HSE06": "1.3 to 1.8, by whether the extension is straight or follows the carrier's eigenvalue, whose 1.3 is usually the nearer", "DD-r²SCAN": "1.6 to 2.3, by whether the extension is straight or follows the carrier's eigenvalue, whose 1.6 is usually the nearer"}, "Marcus's_barrier_eV": {"HSE06": 2.16, "DD-r²SCAN": 2.1, "HISS": 1.95}, "emitted_light_eV": {"HSE06": 2.28, "DD-r²SCAN": 2.38, "HISS": 2.5, "r²SCAN": 2.2}, "its_width_at_0_K_eV": {"DD-r²SCAN": 0.41, "HISS": 0.48}, "no_cross_section": "No usable electron–phonon coupling was obtained."}, "hole_capture": {"reaction": "Li_Ga–Sn_Ga(0) + h⁺ → Li_Ga–Sn_Ga(+1)", "centre": "neutral", "energy_released_eV": {"HSE06": 0.27, "DD-r²SCAN": 0.56, "HISS": 0.68, "r²SCAN": -0.12}, "barrier_rests_on_an_extended_curve_in": "DD-r²SCAN", "barrier_on_the_curves_eV": {"HSE06": 0.05, "DD-r²SCAN": 0.0, "HISS": 0.0}, "Marcus's_barrier_eV": {"HSE06": 0.05, "DD-r²SCAN": 0.01, "HISS": 0.01}, "absorbed_light_that_frees_the_carrier_eV": {"HSE06": 0.94, "DD-r²SCAN": 1.31, "HISS": 1.56, "r²SCAN": 0.17}, "no_cross_section": "No usable electron–phonon coupling was obtained."}, "agreement_between_methods": {"the_level_lies": {"in the gap's lower half": "HSE06, DD-r²SCAN and HISS", "outside the gap": "r²SCAN"}, "the_electron's_capture_is": {"inverted": "HSE06, DD-r²SCAN and HISS"}, "the_hole's_capture_is": {"not inverted": "HSE06, DD-r²SCAN and HISS"}, "range_of_λ_among_the_hybrids_as_percent_of_its_mean": 29}, "atoms_in_HSE06": {"orbital_that_takes_the_carrier": "By Löwdin's projections at x = 0.5 and one k-point, which can make like atoms differ, it has 64% on N7 (mostly p), 6% on N9 (mostly p) and 6% on N8 (mostly p), and 5% on the half of the atoms that is furthest from the defect.", "bonds_and_near_distances_that_change_most_Å_from_+1_to_0": ["N7–Li1 2.219 → 1.940", "N6–Li1 2.215 → 2.341", "Ga2–N7 1.961 → 1.889", "N7–Ga3 1.948 → 1.883", "Ga1–N7 1.949 → 1.890", "N1–Li1 1.931 → 1.974"], "columns": "atom | place at x = 0, in Å from the defect's middle | move to x = 1, in Å | moments at x = 0 and 1, in μB | Bader charges likewise", "nearest_atoms": ["Sn1 | 0.00 -0.86 1.27 | 0.00 -0.01 0.00 | 0.00 0.00 | 2.07 2.07", "Li1 | 0.00 0.86 -1.27 | -0.15 0.02 0.00 | 0.00 0.02 | 0.88 0.87", "N1 | 0.00 -0.97 -1.90 | 0.01 -0.02 0.01 | 0.00 0.02 | -1.75 -1.74", "N2 | 0.00 1.06 0.68 | 0.01 -0.01 0.03 | 0.00 0.01 | -1.69 -1.69", "N3 | -1.67 -1.87 0.66 | 0.00 0.00 0.00 | 0.00 0.00 | -1.67 -1.67", "N4 | 1.67 -1.87 0.66 | 0.01 -0.01 0.00 | 0.00 0.00 | -1.67 -1.67", "N5 | 0.00 -0.91 3.34 | 0.00 -0.01 0.01 | 0.00 0.00 | -1.67 -1.68", "N6 | 1.78 1.97 -1.98 | 0.01 0.00 -0.01 | 0.69 0.70 | -1.29 -1.28", "N7 | -1.79 1.97 -1.98 | 0.13 -0.06 0.05 | -0.70 0.02 | -1.29 -1.74", "Ga1 | -3.23 0.89 -1.24 | 0.07 0.06 -0.04 | -0.02 0.00 | 1.69 1.68", "Ga2 | -1.59 1.85 -3.93 | -0.01 0.01 0.11 | -0.02 0.00 | 1.69 1.69", "Ga3 | -1.59 3.75 -1.23 | -0.01 -0.09 -0.04 | -0.02 0.00 | 1.69 1.69", "N8 | -4.78 1.85 -1.90 | -0.01 0.00 0.00 | -0.04 0.00 | -1.67 -1.69", "N9 | -3.19 4.61 -1.90 | 0.00 0.02 0.00 | -0.04 0.00 | -1.67 -1.69"]}, "curves_in_HSE06": {"columns": "x | Q in u½Å | the cell's energy in eV above its own minimum, of Li_Ga–Sn_Ga(+1) | of Li_Ga–Sn_Ga(0). Brackets mark a point that the curve leaves out, as one charge's electrons are changing their state there or before it, and a dash one that wasn't obtained.", "points": ["-2.39 | -4.27 | 2.585 | (3.144)", "-1.73 | -3.10 | 1.391 | (1.950)", "-1.13 | -2.01 | 0.596 | (1.167)", "-0.55 | -0.98 | 0.143 | (0.724)", "0.00 | 0.00 | 0.000 | (0.519)", "0.25 | 0.45 | 0.029 | 0.330", "0.50 | 0.89 | 0.115 | 0.155", "0.75 | 1.34 | 0.248 | 0.040", "1.00 | 1.79 | (0.392) | 0.000", "1.47 | 2.63 | (0.607) | 0.159", "1.90 | 3.41 | – | 0.626", "2.32 | 4.15 | – | 1.432", "2.72 | 4.87 | – | 2.642"]}, "host_crystal": {"primitive_cell_Å": ["3.1839 0.0000 0.0000", "-1.5920 2.7574 0.0000", "0.0000 0.0000 5.1846"], "supercell_matrix": [[3, -1, 1], [-2, -3, 2], [1, -2, -2]], "nearest_image_Å": 12.6, "means_over_directions_in_r²SCAN": {"optical_permittivity": 5.43, "static_permittivity": 9.95, "mean_longitudinal_optical_phonon_meV": 91}, "masses_of_one_band_and_valley_in_HSE06": {"electron": {"density_of_states": 0.2, "harmonic_mean": 0.2}, "hole": {"density_of_states": 1.4, "harmonic_mean": 0.51}}}, "notes_on_the_results": {"notes_with_values_in_HSE06_unless_they_name_another_method": ["In the search for starts Li_Ga–Sn_Ga(+1) had another spin within 0.1 eV, so its spin is undecided.", "In r²SCAN the search's lowest Li_Ga–Sn_Ga(+1) had a net spin of 2 μB, but that method's values here are at HSE06's spin.", "Li_Ga–Sn_Ga(+1) has opposed moments, and may be a broken-symmetry stand-in for its true spin state.", "In HSE06, DD-r²SCAN and HISS Li_Ga–Sn_Ga(0) changes its electronic state on the way to the conduction band, probably as its remaining hole hops to the carrier's atom. Its curve is extended from before that change.", "In HSE06 the curves leave out one or more points at or between the minima, from where the energy or slope breaks from their trend, so barriers beyond that are less sure.", "In r²SCAN the level lies outside the gap, so one of the two charges would give up its carrier to a band.", "In r²SCAN the two states didn't keep one localised orbital and their own minima along the line, so there are no curves."]}, "run_times": ["HSE06 relaxation and search for lower electronic states in our DFT code, 3 runs (156 atoms): 27 to 32 s each on one H100.", "HSE06 in our DFT code: both charges' relaxations, the points of both curves, and the searches for lower electronic states (156 atoms): 217 s on one H100.", "HSE06 relaxation of the perfect supercell, and band edges in the primitive cell, in our DFT code (156 atoms): 19 s on one H200.", "HSE06 electron–phonon couplings with the band edges in our DFT code (156 atoms): 156 s on one H100.", "DD-r²SCAN in our DFT code: both charges' relaxations, the points of both curves, and the searches for lower electronic states (156 atoms): 285 s on one H100.", "DD-r²SCAN relaxation of the perfect supercell, and band edges in the primitive cell, in our DFT code (156 atoms): 17 s on one H200.", "HISS in our DFT code: both charges' relaxations, the points of both curves, and the searches for lower electronic states (156 atoms): 354 s on one H100.", "HISS relaxation of the perfect supercell, and band edges in the primitive cell, in our DFT code (156 atoms): 28 s on one H200.", "r²SCAN in our DFT code: both charges' relaxations, the points of both curves, and the searches for lower electronic states (156 atoms): 1,224 s on 32 vCPUs (Intel Xeon 6975P-C).", "r²SCAN relaxation of the perfect supercell, and band edges in the primitive cell, in our DFT code (156 atoms): 12 s on one H200."]}